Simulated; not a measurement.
{"series": "HfO2 with 6 X on cation sites and 3 anion vacancies, in a cell of 32 formula units, stress-free", "what_changes": "the element X", "about": "These values are gathered from the members' own records, and the series may have further members that aren't given here. A pair of members is compared in the methods that have both. The methods disagree on it if two put it in opposite orders, each by more than any stated margin, and it's otherwise too close to tell if one is within that margin. Signs are counted likewise. A percentage is null where the mean size is within the margin. Agreement between methods doesn't show that they're right.", "quantities": [{"quantity": "the monoclinic (P2₁/c) phase's energy over the polar phase's, in meV per formula unit"}, {"quantity": "the tetragonal (P4₂/nmc) phase's energy over the polar phase's, in meV per formula unit"}, {"quantity": "the polar phase's gap, in eV", "methods_and_checks": ["DFT, from structures that the learned potential PET-MAD proposed. Each semilocal functional has its own relaxations, and any other method is a single point on those of r²SCAN+rVV10. The gap counts a defect's level. The nearest checks against measurements follow. The HSE06 gap, against a film of Hf0.5Zr0.5O2: 6% too high on 1 value (mark 10%). This met our marks."], "agreement": {"margin": 0.03, "all methods": {"on_each_pair's_order": {"agree": 149, "disagree": 4, "too_close_to_tell": 18}}, "r²SCAN against r²SCAN+rVV10": {"on_each_pair's_order": {"agree": 156, "disagree": 0, "too_close_to_tell": 15}, "mean_difference": 0.0479, "mean_absolute_difference_as_percent_of_the_mean_size": 1.2}, "HSE06 against r²SCAN+rVV10": {"on_each_pair's_order": {"agree": 152, "disagree": 1, "too_close_to_tell": 18}, "mean_difference": 1.19, "mean_absolute_difference_as_percent_of_the_mean_size": 30.2}, "PBEsol against r²SCAN+rVV10": {"on_each_pair's_order": {"agree": 133, "disagree": 2, "too_close_to_tell": 18}, "mean_difference": -0.549, "mean_absolute_difference_as_percent_of_the_mean_size": 14.1}, "LDA against r²SCAN+rVV10": {"on_each_pair's_order": {"agree": 62, "disagree": 0, "too_close_to_tell": 4}, "mean_difference": -0.628, "mean_absolute_difference_as_percent_of_the_mean_size": 17.3}}}, {"quantity": "the barrier to uniform reversal across the cation planes, in meV per formula unit"}, {"quantity": "the barrier on the lowest free path found, in meV per formula unit"}, {"quantity": "the polarisation that reverses by the tetragonal structure, in μC/cm²", "methods_and_checks": ["DFT, from structures that the learned potential PET-MAD proposed. Each semilocal functional has its own relaxations, and any other method is a single point on those of r²SCAN+rVV10. The nearest checks against measurements follow, for r²SCAN+rVV10. The polarisation by the tetragonal route, against spontaneous ones inferred from Y-doped HfO2 films: 12% off on 3 values (mark 20%). This met our marks. That polarisation, against √3 times the remanent one of (111) HfO2 films with Ce, Y or Zr: 2.1 times as large on 5 values (mark 20%); the changes are 46% off; 2 of 2 go the right way. This missed our marks. A remanent value counts only the part of a film that is polar and switches."]}, {"quantity": "the polarisation that reverses across the cation planes, in μC/cm²", "methods_and_checks": ["DFT, from structures that the learned potential PET-MAD proposed. Each semilocal functional has its own relaxations, and any other method is a single point on those of r²SCAN+rVV10. The nearest checks against measurements follow, for r²SCAN+rVV10. The polarisation by the tetragonal route, against spontaneous ones inferred from Y-doped HfO2 films: 12% off on 3 values (mark 20%). This met our marks. That polarisation, against √3 times the remanent one of (111) HfO2 films with Ce, Y or Zr: 2.1 times as large on 5 values (mark 20%); the changes are 46% off; 2 of 2 go the right way. This missed our marks. A remanent value counts only the part of a film that is polar and switches."]}]}